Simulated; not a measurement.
{"material": "amorphous SiO₂/largely crystalline HfO₂ with an oxide layer of 75% Y and 25% P", "family": "dipole layers between amorphous silica and largely crystalline hafnia", "design": {"dopant": "P", "codopant": "Y", "share": 75}, "added_cations_1e14_per_cm2": {"P": 1.81, "Y": 5.44}, "method": "Learned potentials made this structure. NEP89 quenched the two films, and PET-MAD relaxed them, and then, with every mass set to 25 u, melted the middle of the stack at 5000 K, held it at 3200 K for 4.5 ps, cooled it to 1400 K in 9 ps and then to 100 K, and relaxed it. r²SCAN at 500 eV (PAW, Γ point, dipole correction) then relaxed it for up to 12 steps, towards 0.12 eV/Å. Atoms tagged 0 stayed where the potentials put them, and those tagged 2 moved as one body. The undoped stacks' and crystalline oxides' values were calculated beforehand in the DFT code, with the same PAW files. A threshold shift is the vacuum step of a blank, which is the same stack with a layer of HfO₂, less this stack's. In trials with P alone, no chain of bonds joined the silica to the hafnia in 3 of 16 cells. The shift of such a cell is that of two separate faces with the oxide between them, and not of a bonded gate stack.", "check_against_measurements": "This method missed its check: for six elements, differences between mean shifts were 0.32 V off, where 0.25 was allowed and predicting no change gives 0.44. That supports a large change's direction, and not its size. The other quantities are unchecked. No measured shift was compared for P. Measured with Y alone, in other stacks: −0.14 V for 0.1 nm of its oxide, and −0.22 V for 0.7 nm (Zheng et al., IEEE Transactions on Electron Devices, 2022).", "limits": "There is no silicon channel, gate metal or fixed charge, and the layer was put at the interface by hand. The potentials have no explicit long-range electrostatics. PET-MAD's energies favour large dipoles more than r²SCAN's do, so it probably exaggerates differences between layers. The slab's free faces can set its gap. The melt's height is fixed by an assumed volume for each oxide, which the added thickness mostly repeats.", "note": "This is one small glass. Its step scatters from glass to glass by 0.6 to 1.2 V, depending on the layer, so only the mean of many is a prediction. A state's shares are as the DFT code divides it among the atoms, and another division would give other shares.", "zero_of_the_shifts": "The blank only adds HfO₂ to HfO₂, which should shift nothing, yet its vacuum step lies 0.26 ± 0.05 V from that of the stack with no layer, for an unknown cause. So the zero of these shifts is unsure by about that much, and those from the blank were mostly more negative than the measured ones.", "threshold_shift_of_all_cells_V": {"mean": -0.339, "standard_error": 0.076, "cells": 128, "mean_from_the_stack_with_no_layer": -0.074}, "r2SCAN": {"vacuum_step_hafnia_less_silica_eV": -0.67, "slab_gap_eV": 4.181, "highest_filled_state_shares": {"Si": 0.0, "O": 0.95, "Hf": 0.05, "P": 0.0, "Y": 0.0}, "lowest_empty_state_shares": {"Si": 0.0, "O": 0.43, "Hf": 0.54, "P": 0.0, "Y": 0.03}, "threshold_shift_V": -1.247, "largest_force_left_eV_per_angstrom": 0.102, "dopants": {"P": {"effective_coordination_number": 3.98, "oxygen_bond_angstrom": 1.539, "share_of_its_oxygens_on_Si": 0.12, "share_of_its_oxygens_on_Hf": 0.5}, "Y": {"effective_coordination_number": 5.05, "oxygen_bond_angstrom": 2.232, "share_of_its_oxygens_on_Si": 0.32, "share_of_its_oxygens_on_Hf": 0.6}}, "Si_O_Si_bridges": 44, "oxygens_on_one_Si": 8, "O_O_bonds": 0}, "structure_from_the_learned_potentials": {"cell_angstrom": [10.5, 10.5, 29.0], "elements": "Si Si O O Si O Si O O O O O Si O O O Si O O O O Si O O Si O O O O O Si O O O O O O Si O O Si O O O Si O O O O O O Si O Si O O O Si O Si Si O Si Si Si Si Si O Si O Si O O O O Hf O Hf O O Hf O O Hf Hf Hf O Hf Hf O Hf O O O O O O O O Hf Hf O O O Hf Hf O Hf O O O O O Hf O O Hf Hf O O O Hf O O O O O Hf O O O Hf Hf O O O O Hf Hf Hf O O O O P Y O O O Y Y O Y O Y O Y O O O O O O P O O", "tags": "1110110010101001010011110011100110001110111001110010000001111010000001102221222211111211211112222121222122122211211222111121112111222122112121211111111111111111111111", "positions_angstrom": [[10.206, 7.867, 11.182], [9.754, 3.96, 11.355], [9.583, 7.521, 9.744], [8.092, 8.083, 7.473], [0.076, 2.326, 8.723], [9.193, 7.486, 12.357], [3.524, 4.917, 7.498], [3.116, 3.634, 6.554], [1.9, 9.47, 9.78], [4.098, 6.416, 5.007], [4.067, 3.048, 11.104], [0.769, 2.7, 5.578], [0.801, 0.022, 10.369], [2.774, 8.664, 5.977], [2.64, 6.227, 7.14], [7.716, 1.509, 9.391], [5.498, 5.743, 5.639], [10.312, 3.24, 10.033], [1.29, 6.825, 5.051], [4.812, 10.078, 5.571], [1.183, 7.192, 11.389], [4.229, 4.522, 10.432], [0.586, 4.773, 11.972], [3.846, 0.385, 10.535], [6.309, 0.128, 5.765], [5.06, 5.32, 7.146], [5.509, 8.445, 12.156], [4.524, 8.437, 9.757], [3.426, 4.546, 9.04], [6.863, 2.955, 7.208], [2.055, 2.389, 6.534], [5.193, 2.008, 8.999], [3.286, 5.494, 11.359], [10.346, 6.828, 7.392], [1.585, 2.335, 8.092], [8.13, 5.674, 8.486], [1.189, 1.076, 11.489], [7.373, 0.559, 10.674], [6.064, 1.322, 11.396], [6.619, 6.899, 5.583], [8.914, 7.293, 13.963], [10.429, 0.75, 9.177], [6.838, 7.063, 10.293], [3.594, 10.123, 8.006], [2.75, 7.057, 5.746], [8.427, 4.868, 10.962], [5.837, 4.776, 10.151], [6.892, 9.616, 10.18], [6.418, 1.572, 5.006], [9.166, 7.465, 5.151], [5.78, 4.35, 16.278], [3.431, 10.082, 6.4], [10.021, 4.987, 5.64], [7.791, 7.989, 5.866], [2.642, 0.963, 6.036], [6.151, 4.342, 5.032], [6.517, 0.387, 7.35], [1.831, 5.845, 11.99], [8.392, 0.656, 11.888], [3.485, 9.664, 9.526], [4.726, 1.709, 10.523], [9.66, 3.036, 7.561], [7.295, 5.549, 9.957], [9.029, 7.041, 8.312], [10.364, 6.546, 5.781], [6.956, 3.012, 5.575], [6.589, 1.735, 8.236], [8.534, 3.008, 5.179], [9.867, 3.431, 5.986], [9.395, 3.046, 12.666], [5.925, 8.362, 10.639], [7.341, 9.453, 5.312], [5.991, 7.471, 23.988], [8.383, 9.22, 21.981], [3.183, 0.47, 23.936], [4.008, 3.887, 17.085], [5.662, 2.221, 22.177], [9.8, 0.467, 22.466], [5.99, 0.472, 23.988], [3.134, 9.222, 21.979], [7.784, 10.006, 15.753], [9.431, 7.702, 20.249], [2.583, 3.701, 18.618], [3.416, 2.242, 19.852], [7.681, 4.692, 17.389], [7.134, 9.22, 23.566], [4.236, 9.432, 18.151], [8.522, 2.245, 19.852], [4.549, 7.471, 22.462], [4.258, 5.814, 18.05], [3.043, 9.375, 19.754], [1.968, 0.846, 19.508], [6.999, 6.357, 18.07], [5.662, 5.72, 22.176], [3.133, 2.222, 21.979], [0.741, 0.468, 23.992], [3.133, 5.724, 21.979], [6.983, 0.662, 17.124], [8.431, 3.972, 23.94], [6.482, 4.938, 14.445], [1.886, 5.718, 23.566], [5.99, 3.972, 23.99], [0.411, 9.22, 22.178], [6.522, 8.864, 19.118], [7.136, 5.72, 23.567], [1.886, 2.219, 23.566], [7.331, 6.779, 14.05], [7.135, 2.22, 23.567], [0.741, 3.969, 23.994], [3.182, 3.971, 23.934], [9.286, 9.405, 18.012], [4.013, 7.533, 20.142], [8.383, 2.222, 21.982], [5.502, 7.602, 17.942], [6.274, 8.384, 16.29], [3.183, 7.471, 23.938], [9.798, 7.468, 22.467], [4.55, 3.972, 22.462], [4.39, 0.456, 20.326], [9.76, 3.768, 20.376], [7.153, 0.684, 19.943], [3.222, 5.669, 19.788], [0.411, 5.719, 22.18], [1.383, 8.932, 18.76], [7.356, 3.364, 18.738], [9.564, 5.379, 17.583], [0.41, 2.219, 22.181], [5.734, 0.377, 18.555], [4.281, 4.014, 20.417], [9.851, 2.03, 18.326], [0.742, 7.469, 23.991], [1.887, 9.218, 23.565], [9.799, 3.968, 22.467], [1.369, 5.98, 19.241], [8.432, 7.471, 23.941], [8.432, 0.469, 23.939], [1.193, 0.828, 16.606], [8.289, 9.337, 19.902], [4.55, 0.472, 22.463], [0.325, 0.269, 18.423], [5.661, 9.222, 22.176], [9.708, 0.364, 20.286], [8.383, 5.723, 21.981], [6.237, 3.571, 13.212], [3.282, 6.212, 14.686], [0.407, 4.016, 18.559], [4.662, 2.156, 18.24], [8.151, 4.196, 15.369], [2.989, 5.155, 15.737], [10.177, 4.146, 14.563], [10.267, 0.747, 13.074], [9.949, 6.212, 14.507], [5.433, 8.298, 14.228], [8.767, 0.982, 14.758], [7.132, 1.672, 13.461], [3.353, 7.658, 15.127], [10.347, 7.325, 18.406], [6.375, 10.309, 14.384], [0.764, 3.343, 16.369], [9.044, 8.705, 14.739], [1.098, 2.036, 14.37], [3.049, 2.423, 15.97], [2.169, 6.0, 13.597], [1.553, 2.11, 15.838], [10.362, 9.484, 11.276], [4.684, 5.96, 14.054]]}, "structure_after_r2SCAN": {"cell_angstrom": [10.5, 10.5, 29.0], "elements": "Si Si O O Si O Si O O O O O Si O O O Si O O O O Si O O Si O O O O O Si O O O O O O Si O O Si O O O Si O O O O O O Si O Si O O O Si O Si Si O Si Si Si Si Si O Si O Si O O O O Hf O Hf O O Hf O O Hf Hf Hf O Hf Hf O Hf O O O O O O O O Hf Hf O O O Hf Hf O Hf O O O O O Hf O O Hf Hf O O O Hf O O O O O Hf O O O Hf Hf O O O O Hf Hf Hf O O O O P Y O O O Y Y O Y O Y O Y O O O O O O P O O", "tags": "1110110010101001010011110011100110001110111001110010000001111010000001102221222211111211211112222121222122122211211222111121112111222122112121211111111111111111111111", "positions_angstrom": [[10.15, 7.955, 11.182], [9.737, 4.031, 11.341], [9.576, 7.552, 9.734], [8.092, 8.083, 7.473], [0.08, 2.362, 8.736], [9.075, 7.646, 12.322], [3.524, 4.917, 7.498], [3.116, 3.634, 6.554], [1.908, 9.538, 9.817], [4.098, 6.416, 5.007], [4.055, 3.094, 11.102], [0.769, 2.7, 5.578], [0.803, 0.085, 10.409], [2.774, 8.664, 5.977], [2.64, 6.227, 7.14], [7.718, 1.536, 9.389], [5.498, 5.743, 5.639], [10.312, 3.303, 10.028], [1.29, 6.825, 5.051], [4.812, 10.078, 5.571], [1.125, 7.277, 11.418], [4.2, 4.571, 10.436], [0.552, 4.858, 11.957], [3.867, 0.434, 10.541], [6.309, 0.128, 5.765], [5.06, 5.32, 7.146], [5.539, 8.508, 12.171], [4.537, 8.491, 9.78], [3.408, 4.556, 9.037], [6.863, 2.955, 7.208], [2.055, 2.389, 6.534], [5.193, 2.037, 8.989], [3.239, 5.558, 11.33], [10.346, 6.828, 7.392], [1.585, 2.335, 8.092], [8.13, 5.674, 8.486], [1.192, 1.136, 11.534], [7.397, 0.622, 10.706], [6.083, 1.419, 11.394], [6.619, 6.899, 5.583], [8.865, 7.551, 13.951], [10.427, 0.803, 9.214], [6.827, 7.112, 10.269], [3.594, 10.123, 8.006], [2.75, 7.057, 5.746], [8.401, 4.922, 10.954], [5.807, 4.83, 10.154], [6.912, 9.677, 10.218], [6.418, 1.572, 5.006], [9.166, 7.465, 5.151], [5.778, 4.879, 16.375], [3.431, 10.082, 6.4], [10.021, 4.987, 5.64], [7.791, 7.989, 5.866], [2.642, 0.963, 6.036], [6.151, 4.342, 5.032], [6.517, 0.387, 7.35], [1.796, 5.928, 11.982], [8.422, 0.763, 11.909], [3.491, 9.709, 9.542], [4.737, 1.766, 10.52], [9.66, 3.036, 7.561], [7.269, 5.591, 9.946], [9.029, 7.041, 8.312], [10.364, 6.546, 5.781], [6.956, 3.012, 5.575], [6.589, 1.735, 8.236], [8.534, 3.008, 5.179], [9.867, 3.431, 5.986], [9.363, 3.159, 12.674], [5.942, 8.42, 10.654], [7.341, 9.453, 5.312], [6.041, 8.078, 24.041], [8.434, 9.826, 22.034], [3.234, 1.077, 23.988], [4.0, 4.409, 17.155], [5.712, 2.827, 22.23], [9.851, 1.074, 22.519], [6.041, 1.078, 24.041], [3.184, 9.828, 22.031], [7.762, 10.307, 15.779], [9.493, 8.297, 20.314], [2.597, 4.231, 18.672], [3.464, 2.808, 19.914], [7.692, 5.246, 17.434], [7.185, 9.826, 23.618], [4.273, 9.989, 18.208], [8.604, 2.829, 19.904], [4.599, 8.077, 22.514], [4.265, 6.355, 18.114], [3.094, 9.962, 19.815], [2.02, 1.401, 19.586], [7.018, 6.872, 18.221], [5.712, 6.326, 22.229], [3.183, 2.828, 22.032], [0.792, 1.074, 24.044], [3.183, 6.33, 22.032], [6.891, 1.066, 17.009], [8.482, 4.578, 23.993], [6.456, 5.211, 14.491], [1.937, 6.324, 23.619], [6.041, 4.578, 24.043], [0.462, 9.826, 22.231], [6.576, 9.431, 19.161], [7.186, 6.326, 23.619], [1.937, 2.825, 23.619], [7.287, 7.051, 14.115], [7.186, 2.826, 23.619], [0.791, 4.575, 24.047], [3.232, 4.577, 23.987], [9.316, 9.954, 18.05], [4.069, 8.104, 20.179], [8.433, 2.828, 22.035], [5.524, 8.104, 18.076], [6.224, 8.737, 16.325], [3.233, 8.078, 23.99], [9.849, 8.075, 22.519], [4.6, 4.578, 22.515], [4.457, 1.039, 20.373], [9.846, 4.354, 20.402], [7.234, 1.268, 19.892], [3.24, 6.243, 19.855], [0.461, 6.325, 22.232], [1.424, 9.484, 18.85], [7.428, 3.923, 18.781], [9.577, 5.945, 17.59], [0.461, 2.825, 22.234], [5.771, 0.932, 18.563], [4.31, 4.597, 20.462], [9.908, 2.574, 18.367], [0.793, 8.075, 24.044], [1.938, 9.824, 23.618], [9.849, 4.575, 22.52], [1.399, 6.523, 19.263], [8.482, 8.077, 23.994], [8.483, 1.076, 23.992], [1.287, 1.304, 16.703], [8.33, 9.914, 19.957], [4.601, 1.078, 22.516], [0.376, 0.81, 18.503], [5.712, 9.828, 22.228], [9.763, 0.942, 20.343], [8.433, 6.329, 22.034], [6.211, 3.789, 13.302], [3.214, 6.524, 14.64], [0.427, 4.574, 18.534], [4.7, 2.72, 18.283], [8.136, 4.557, 15.435], [2.918, 5.677, 15.863], [10.108, 4.391, 14.544], [10.289, 0.906, 13.158], [9.92, 6.46, 14.438], [5.4, 8.587, 14.242], [8.774, 1.263, 14.779], [7.154, 1.908, 13.427], [3.207, 8.024, 14.827], [10.384, 7.874, 18.467], [6.406, 10.553, 14.343], [0.781, 3.777, 16.336], [9.013, 8.985, 14.692], [1.122, 2.332, 14.408], [3.086, 2.927, 15.97], [2.144, 6.054, 13.585], [1.605, 2.544, 15.855], [10.338, 9.558, 11.264], [4.638, 6.209, 14.113]]}, "run_times": ["melt and quench of 2 cells with the learned potential PET-MAD, 64 runs (166 atoms): 2,109 to 5,119 s each on 4 vCPUs (AMD EPYC, Intel Xeon).", "r²SCAN relaxation, 128 runs (166 atoms): 110 to 1,414 s each on 16 vCPUs (AMD EPYC, Intel Xeon).", "HSE06 single point, 4 runs (166 atoms): 738 to 1,141 s each on 16 vCPUs (Intel Xeon)."]}